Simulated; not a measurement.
{"formula": "BaYCo4O7", "space_group": "Cc", "property": "Bader charges", "method": {"name": "r²SCAN+U (U = 2.3 eV on Co), with Bader's analysis of the density", "program": "our DFT code", "known_error": "In our tests on over 100 crystals, our DFT code's and VASP's mean charges of an element differed by 0.01 e in the median, and by about 0.3 e at most, in perchlorates, where our DFT code's match a calculation with all the electrons."}, "notes": ["Sites are numbered by element in the order of the structure's list, and are given only where an element's atoms differ by 0.05 e or more.", "A Bader charge is not an oxidation state: in a salt it's usually smaller, and in an alloy it also counts how the atoms share the space.", "Our own script averages the atoms' charges, and gives any maximum of the density on a bond between two like atoms of a non-metal or metalloid to those atoms.", "The remaining notes are on the crystal's structure and ground state.", "In our tests on oxides, the gap in r²SCAN with a U missed measured ones by 0.5 eV on average, and was about as often too wide as too narrow.", "r²SCAN+U can choose the wrong magnetic order, or give one to a crystal that really has none."], "caution": "The crystal's structure or ground state is in some doubt; see the notes after the results.", "values": {"mean_charges_e": {"Ba": 1.59, "Y": 2.25, "Co": 1.36, "O": -1.33}, "charges_of_unlike_sites_e": {"Co1": 1.3, "Co2": 1.29, "Co3": 1.28, "Co4": 1.56, "O1": -1.27, "O2": -1.36, "O3": -1.3, "O4": -1.32, "O5": -1.37, "O6": -1.36, "O7": -1.31}, "mean_basin_volumes_Å3": {"Ba": 24.4, "Y": 12.4, "Co": 10.6, "O": 14.0}}, "structure": {"cell": {"a": 6.312, "b": 10.912, "c": 10.292, "beta": 90.78}, "sites": [["Ba", "4a", 0, 0.1642, 0], ["Y", "4a", -0.0023, 0.162, 0.3807], ["Co", "4a", -0.0024, 0.4942, 0.9428], ["Co", "4a", 0.2462, 0.0961, 0.692], ["Co", "4a", 0.2566, 0.4221, 0.1894], ["Co", "4a", 0.4782, 0.1685, 0.1861], ["O", "4a", -0.0076, 0.4966, 0.7499], ["O", "4a", 0.012, 0.0094, 0.766], ["O", "4a", 0.2133, 0.2628, 0.764], ["O", "4a", 0.2244, 0.247, 0.2357], ["O", "4a", 0.2834, 0.1208, 0.5053], ["O", "4a", 0.2803, 0.4497, 0.0042], ["O", "4a", 0.4445, 0.1622, 0.0067]], "relaxed_in": "r²SCAN+U (U = 2.3 eV on Co)", "starting_structure": "a calculated one from the Materials Project"}, "ground_state": {"method": "r²SCAN+U", "program": "our DFT code", "energy_above_hull_meV_per_atom": 6, "magnetic_order": "ferrimagnetic"}, "notes_on_the_results": {"notes": ["The remaining notes are on the crystal's structure and ground state.", "The crystal's relaxation moved far from the starting structure."]}, "run_times": {"this_property": ["Our DFT code, r²SCAN+U single point with Bader charges (26 atoms, 108 k-points, spin-polarised): 2.6 min on 16 vCPUs (Intel Xeon)."]}}